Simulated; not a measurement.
{"formula": "BaBePuN3", "space_group": "P2_1/m", "property": "orbital make-up of the electronic states", "method": {"name": "r²SCAN, with Löwdin's projections of the states", "program": "our DFT code", "known_error": "In our tests on 61 crystals, our DFT code and VASP agreed within 0.05 eV on a centre and 1 point on a share nine times in ten, but another choice of orbitals often changes a share by 10 to 60% of itself, and typically moves a centre by 0.1 eV, or by 0.3 for an early metal's d and 0.7 for a metal's p."}, "notes": ["Our DFT code projects the states on free atoms' orbitals, made orthogonal by Löwdin's method, and our own script averages over energy, so counts and shares are approximate.", "A shell's centre is the mean energy of the middle 80% of its filled states, over all its element's atoms, and its marks are the means around their 10% and 90% points. Its count includes its share of the bonds, so a formally empty shell has one too.", "What a shell has below the lowest energy that is counted, as in the 2s bands of N, O and F, is left out, so its count can be short.", "Energies are from the Fermi level, and states are counted down to −12 eV, or −17 for Ba 5p. A shell may have gaps between its marks, so its centre is a mean and needn't be a level. Weight in a distant band can pull a mark far out, and the centre too.", "In reality the 5f states of Pu are much changed by spin–orbit coupling and by correlation, which are left out, so their figures are only a rough guide.", "Densities of states are of both spins, and are converged to about 5%, except beside narrow peaks and in dips. Those at the Fermi level are averaged over about 0.1 eV, so beside a steep edge they take in its tail.", "The rest of the states lies in shells that aren't named, such as most elements' outer s, or in no orbital, as between the atoms. Most metals' empty p shells aren't projected on, so their neighbours' counts and shares take in part of that weight.", "The empty d shell of Ba is projected on for the shares, and not for the counts.", "The d shells of Ba and Pu are wide enough to take in part of the neighbours' states, so their weight in the filled states and at the Fermi level can be too high.", "These states are calculated without spin–orbit coupling, which would split Ba 5p.", "The remaining notes are on the crystal's structure and ground state.", "A partly filled 5f shell has several states in r²SCAN, and a calculation can end in one that is up to 0.1 eV per atom above the lowest, with another gap and another ranking of the magnetic orders. In our tests, r²SCAN's volumes for metals with moments on plutonium ran from 6% too small to 10% too large.", "The ground state's moments on plutonium are the spins alone, without the orbital moments that spin–orbit coupling brings. The real moments on plutonium, and their order, may be quite different, and in many such metals they vanish.", "DFT can miss strong correlation in the 5f bands of plutonium, so the real states at the Fermi level may be quite different.", "r²SCAN can give a metal moments that are too large, or that the real one lacks, and can choose the wrong order."], "caution": "The crystal's structure or ground state is in some doubt; see the notes after the results.", "structure": {"cell": {"a": 7.408, "b": 3.457, "c": 7.585, "beta": 107.8}, "sites": [["Ba", "2e", 0.2454, 0.25, 0.2004], ["Be", "2e", 0.6024, 0.25, 0.0681], ["Pu", "2e", 0.1646, 0.25, 0.6752], ["N", "2e", 0.4614, 0.25, 0.8469], ["N", "2e", 0.842, 0.25, 0.1331], ["N", "2e", 0.8583, 0.25, 0.535]], "relaxed_in": "r²SCAN", "starting_structure": "a calculated one from the Alexandria database"}, "values": {"filled_shells": {"Ba 5p": {"electrons_per_atom": 5.9, "centre_eV": -13.03, "lower_mark_eV": -14.4, "upper_mark_eV": -11.6}, "Pu 6d": {"electrons_per_atom": 1.7, "centre_eV": -3.4, "lower_mark_eV": -5.1, "upper_mark_eV": -1.9}, "Pu 5f": {"electrons_per_atom": 4.9, "centre_eV": -1.61, "lower_mark_eV": -3.2, "upper_mark_eV": -0.5}, "N 2p": {"electrons_per_atom": 4.0, "centre_eV": -2.84, "lower_mark_eV": -4.7, "upper_mark_eV": -1.5}}, "states_at_the_fermi_level_per_eV_per_atom": 0.15, "mean_states_per_eV_per_atom_in_ranges_from_the_fermi_level": {"−1.5 to 0 eV": 0.45, "−0.3 to 0 eV": 0.17, "0 to 0.3 eV": 0.15, "0 to 1.5 eV": 0.38}, "shares_at_the_fermi_level_percent": {"Pu 5f": 64, "N 2p": 22, "Pu 6d": 4, "Ba 5d": 3, "the rest": 7}, "states_at_the_fermi_level_per_eV_per_atom_of_its_element": {"Ba 5d": 0.03, "Pu 6d": 0.038, "Pu 5f": 0.58, "N 2p": 0.065}}, "ground_state": {"method": "r²SCAN", "program": "our DFT code", "energy_above_hull_meV_per_atom": 35, "magnetic_order": "ferromagnetic", "kind_of_order_is_decided_in_this_method": false}, "notes_on_the_results": {"notes": ["Within 1.5 eV of the Fermi level the density of states, per eV and atom and averaged over about 0.1 eV, is highest (0.94) at −1.45 eV. Within 1.5 eV of the Fermi level it is lowest (0.14) at +0.10 eV.", "The remaining notes are on the crystal's structure and ground state.", "The magnetic order is undecided, since the lowest states are too close to rank with confidence.", "The ground state's bands, in r²SCAN, touch or overlap only slightly, and that functional can close a real gap."]}, "run_times": {"this_property": ["Our DFT code, r²SCAN single point with density of states, 2 runs (12 atoms, 250 k-points, 1,710-point k-mesh for the density of states, spin-polarised): 3.1 to 3.4 min each on 16 vCPUs (Intel Xeon).", "Of these, the runs added for the analysis of the shells (methods run: r²SCAN) used 55 vCPU-minutes.", "Of these, the runs added for the analysis of the Fermi level (methods run: r²SCAN) used 50 vCPU-minutes.", "A calculation may also rest on runs that weren't added for it."]}}